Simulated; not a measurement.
{"formula": "CdSbAt", "space_group": "P2_1/m", "property": "relaxed structure and formation energy", "method": {"name": "r²SCAN+rVV10", "program": "our DFT code", "known_error": "On layered crystals in our tests, it missed measured formation enthalpies by 0.08 eV per atom and volumes by 1.9% on average."}, "notes": ["A learned potential took the relaxation's first steps, and DFT finished it. No distortion of lower symmetry was looked for, except any that an order of spins or orbitals brings, so the crystal may be unstable against one.", "The values with spin–orbit coupling rest on a further run, with no atom moved. All the others leave it out. In our tests on six compounds, our DFT code and VASP differed by 0.01 eV per atom on average in the coupling's effect on the formation energy.", "The hull is built from a list of measured and predicted phases of these elements, in the same method. Most of those were relaxed by a learned potential and then loosely by DFT, which in a few left the potential's cell as it was.", "Our list of phases has no other structure of this formula, so none was compared.", "Nearly all the compounds of At from which the hull is built are copies of like elements' compounds, so a missing competing phase is likelier than usual.", "Spin–orbit coupling, left out unless a result names it, is strong in At. In our r²SCAN tests it raised four astatides' formation energies by 0.2 eV per At atom, lowered KAtF₄'s by as much, and narrowed the astatides' gaps by up to 0.9 eV.", "Astatine has no stable isotope, so this crystal is radioactive.", "Its two gaps alone don't show whether spin–orbit coupling has inverted the bands.", "With spin–orbit coupling a gap in r²SCAN+rVV10 is usually too narrow, unless the bands are inverted, so it needn't be nearer the real one than the gap without."], "caution": "Some of these results are doubtful; see the notes after them.", "values": {"formation_energy_eV_per_atom": -0.256, "energy_above_hull_meV_per_atom": 38, "band_gap_eV": 0.4, "gap_is_direct": true, "least_direct_gap_eV": 0.4, "density_g_per_cm3": 6.3, "volume_Å3_per_atom": 38.99, "magnetic_order": "none", "formation_energy_with_spin_orbit_eV_per_atom": -0.209, "band_gap_with_spin_orbit_eV": 0.22, "least_direct_gap_with_spin_orbit_eV": 0.22, "dimensions_of_bonding": 2, "is_polar": false, "nearest_neighbours_Å": {"Cd–Sb": 2.77, "Cd–At": 2.92}, "neighbours": {"Cd": "2 Sb at 2.77 and 2.86 Å and 2 At at 2.92 Å [CdSb₂At₂ tetrahedron, angles 96 to 121°]", "Sb": "2 Cd at 2.77 and 2.86 Å and 2 Sb at 2.85 Å", "At": "2 Cd at 2.92 Å (96° apart)"}, "lowest_mixture_of_other_formulas": [{"formula": "Cd2Sb3At", "space_group": "C2/c", "share_of_atoms": 0.667, "formation_energy_eV_per_atom": -0.182, "structure_is_by_analogy": true}, {"formula": "CdAt2", "space_group": "R-3m", "share_of_atoms": 0.333, "formation_energy_eV_per_atom": -0.52, "structure_is_by_analogy": true}], "energy_above_that_mixture_meV_per_atom": 38}, "structure": {"cell": {"a": 4.885, "b": 4.328, "c": 11.493, "beta": 105.67}, "sites": [["Cd", "2e", 0.1828, 0.25, 0.2084], ["Sb", "2e", 0.592, 0.25, 0.0823], ["At", "2e", 0.8421, 0.25, 0.6247]], "relaxed_in": "r²SCAN+rVV10", "before_relaxation": {"source": "a guess, made by putting other elements into another crystal's structure, with its cell estimated from like compounds, by learned potentials and a fit to DFT's volumes", "space_group": "P2_1/m", "cell": {"a": 4.927, "b": 4.358, "c": 11.847, "beta": 101.86}, "sites": [["Cd", "2e", 0.0995, 0.25, 0.1938], ["Sb", "2e", 0.5415, 0.25, 0.0786], ["At", "2e", 0.8285, 0.25, 0.6387]]}}, "notes_on_the_results": {"notes": ["With a gap as narrow as this crystal's, r²SCAN+rVV10 can put the wrong valley lowest, as it does in Ge.", "The strongest bonds, judged by their lengths, form layers, and the shortest contact between those is At–At at 4.20 Å.", "The formation energy is relative to hcp Cd, rhombohedral Sb and solid At₂ (a calculated form, as the solid has never been made).", "No moments survive from a start with parallel spins.", "The band gap is direct, at the zone-boundary point k = (0, 0, 0.5). Here k is in the reciprocal axes of the conventional cell.", "In r²SCAN+rVV10, a gap as narrow as this crystal's is often half the real one, or less."]}, "run_times": {"relaxation_and_ground_state": ["The learned potential PET-MAD, first guess at the structure, which DFT may not use (6 atoms): 12 s on 4 vCPUs (AMD EPYC).", "Our DFT code, r²SCAN+rVV10 single point, 5 runs (6 atoms): from 15 s (50 k-points, light settings) to 52 s (192 k-points) on 4 vCPUs (Intel Xeon), summing to 2.6 min.", "Our DFT code, r²SCAN+rVV10 relaxation, unconverged (6 atoms, 80 k-points, 30 steps): 2.1 min on 16 vCPUs (AMD EPYC).", "Our DFT code, r²SCAN+rVV10 relaxation, 2 runs (6 atoms): 40 s (80 k-points, 9 steps) and 3.6 min (168 k-points, 21 steps) on 16 vCPUs (Intel Xeon).", "Our DFT code, r²SCAN+rVV10 single point with band energies (6 atoms, 100 k-points, bands at 182 k-points): 14 s on 16 vCPUs (AMD EPYC).", "Our DFT code, r²SCAN+rVV10 single point with band energies (6 atoms, 100 k-points, bands at 5 k-points): 32 s on 4 vCPUs (Intel Xeon).", "Our DFT code, r²SCAN+rVV10+SOC single point with band energies, 2 runs (6 atoms, 50 k-points): 33 s (bands at 13 k-points) and 2.4 min (with a search for the band edges over many further k-points) on 16 vCPUs (AMD EPYC).", "Together these used 2.8 vCPU-hours."]}}